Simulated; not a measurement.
{"formula": "LaCuSe2", "space_group": "P2/m", "property": "phonon spectrum", "method": {"name": "harmonic phonons by finite displacements in r²SCAN+rVV10", "program": "The DFT code for the forces and phonopy 4.13 for the interpolation, with our own scripts for the force constants and sums", "known_error": "In our tests of r²SCAN on insulators without moments, the highest optical frequency at Γ, without any longitudinal shift, was typically 1.3% from the measured one (91 crystals) and the entropy at 298 K 1.2% (62), with nine in ten within about 6 and 4%, but one soft polar mode was 30% too low."}, "notes": ["The force constants are from frozen waves at 8 distinct wavevectors, on a superlattice that is at least 8 Å across.", "The LO–TO splitting is from Born charges and ε∞ found by perturbation theory with r²SCAN.", "The optical frequencies at Γ are without the shift of the longitudinal modes.", "On a superlattice under 10 Å across the displacements may be off by 5% or more, since it has few of the long waves on which they rest.", "The sums over the modes are given whether or not the crystal survives to each temperature, and leave out anharmonicity and thermal expansion.", "An instability between the calculated wavevectors could be missed, as could a weak one to a uniform strain.", "The Debye temperature is that of a Debye spectrum with the same mean frequency, and can lie far from the usual one, which rests on the sound waves.", "The dispersion's lines are in the reciprocal axes of the conventional cell, and run from Γ up to the wave that doubles the primitive cell. A point with * is interpolated, which is least sure for the lowest branches, and can make a real mode imaginary. At ζ = 0 the longitudinal modes have their shift for that direction. On a superlattice under 10 Å across, a low mode with * can be off by half or more, as one was in our test of HfVGe.", "Wavevectors q are in the reciprocal axes of the conventional cell.", "The remaining notes are on the crystal's structure and ground state.", "r²SCAN+rVV10 puts Cu's and Ag's filled d levels too high, so such a compound's gap is typically 0.6 to 1.1 eV too narrow, and can close."], "values": {"has_imaginary_modes": false, "highest_frequency_cm-1": 218, "optical_frequencies_at_gamma_cm-1": [69, 72, 73, 75, 94, 98, 104, 109, 120, 134, 139, 142, 150, 156, 159, 163, 164, 171, 178, 197, 199], "highest_longitudinal_frequency_at_gamma_cm-1": 211, "frequencies_at_zone_boundary_cm-1": {"q = (1/2, 0, 0)": [19, 29, 58, 71, 72, 79, 86, 92, 94, 102, 109, 120, 133, 135, 142, 145, 153, 159, 163, 164, 171, 181, 191, 218], "q = (0, 0, 1/2)": [27, 41, 47, 51, 66, 78, 90, 92, 100, 105, 117, 120, 129, 143, 145, 150, 153, 159, 163, 166, 182, 189, 200, 205], "q = (1/2, 1/2, 1/2)": [42, 57, 76, 76, 78, 90, 95, 96, 99, 109, 115, 130, 136, 143, 145, 156, 160, 162, 163, 171, 178, 181, 190, 196], "q = (1/2, 0, 1/2)": [43, 50, 51, 58, 78, 81, 83, 92, 94, 101, 120, 120, 125, 142, 143, 147, 153, 161, 163, 164, 168, 186, 194, 209], "q = (1/2, 1/2, 0)": [49, 59, 79, 84, 85, 87, 91, 99, 100, 110, 116, 134, 139, 140, 150, 154, 155, 165, 168, 170, 173, 185, 188, 194], "q = (0, 1/2, 1/2)": [51, 58, 79, 79, 82, 92, 94, 97, 102, 105, 116, 133, 135, 139, 148, 148, 158, 162, 162, 171, 183, 183, 186, 209], "q = (0, 1/2, 0)": [54, 55, 78, 79, 84, 91, 96, 97, 99, 116, 120, 131, 135, 144, 146, 149, 153, 166, 171, 172, 172, 183, 187, 206]}, "dispersion_cm-1": {"(ζ, 0, 0)": {"ζ = 0": [0, 0, 0, 69, 72, 73, 75, 94, 98, 104, 110, 120, 134, 139, 142, 150, 156, 159, 163, 165, 171, 193, 199, 211], "ζ = 1/8*": [7, 11, 27, 68, 72, 73, 76, 94, 96, 103, 112, 120, 134, 139, 142, 149, 156, 159, 163, 165, 171, 190, 199, 212], "ζ = 1/4*": [13, 20, 52, 65, 72, 72, 77, 93, 94, 103, 114, 120, 134, 138, 142, 147, 155, 159, 163, 165, 171, 184, 196, 215], "ζ = 3/8*": [17, 26, 59, 71, 72, 76, 79, 91, 94, 103, 113, 120, 133, 136, 142, 145, 154, 159, 163, 164, 171, 181, 193, 217], "ζ = 1/2": [19, 29, 58, 71, 72, 79, 86, 92, 94, 102, 109, 120, 133, 135, 142, 145, 153, 159, 163, 164, 171, 181, 191, 218]}, "(0, ζ, 0)": {"ζ = 0": [0, 0, 0, 69, 72, 74, 75, 97, 98, 104, 109, 120, 134, 139, 150, 151, 156, 163, 164, 171, 178, 197, 199, 200], "ζ = 1/8*": [20, 24, 44, 67, 71, 77, 82, 96, 98, 108, 108, 121, 134, 139, 147, 155, 156, 162, 166, 170, 176, 194, 195, 203], "ζ = 1/4*": [37, 44, 66, 70, 82, 84, 92, 94, 100, 106, 116, 123, 135, 141, 144, 152, 160, 162, 168, 169, 172, 188, 192, 206], "ζ = 3/8*": [49, 53, 75, 76, 83, 92, 94, 95, 104, 113, 121, 123, 139, 139, 148, 149, 154, 165, 169, 170, 172, 184, 190, 206], "ζ = 1/2": [54, 55, 78, 79, 84, 91, 96, 97, 99, 116, 120, 131, 135, 144, 146, 149, 153, 166, 171, 172, 172, 183, 187, 206]}, "(0, 0, ζ)": {"ζ = 0": [0, 0, 0, 70, 72, 73, 75, 94, 98, 104, 110, 120, 139, 142, 149, 150, 159, 163, 164, 171, 178, 196, 199, 199], "ζ = 1/8*": [6, 13, 22, 63, 69, 75, 81, 94, 99, 105, 111, 120, 139, 143, 147, 150, 159, 163, 164, 170, 178, 194, 199, 201], "ζ = 1/4*": [13, 26, 41, 55, 64, 76, 87, 93, 99, 107, 111, 120, 140, 141, 143, 150, 159, 162, 163, 167, 180, 192, 199, 203], "ζ = 3/8*": [22, 38, 46, 58, 59, 77, 90, 93, 100, 107, 115, 120, 133, 143, 143, 150, 157, 159, 163, 166, 181, 190, 200, 204], "ζ = 1/2": [27, 41, 47, 51, 66, 78, 90, 92, 100, 105, 117, 120, 129, 143, 145, 150, 153, 159, 163, 166, 182, 189, 200, 205]}}, "density_of_states": {"bin_width_cm-1": 20, "percent_of_modes": [0, 2, 8, 10, 16, 11, 10, 14, 16, 9, 4]}, "mean_frequency_cm-1": 125, "mean_frequency_by_element_cm-1": {"La": 114, "Cu": 107, "Se": 139}, "debye_temperature_of_the_mean_frequency_K": 240, "widest_gap_cm-1": 0, "zero_point_energy_meV_per_atom": 23.2, "vibrational_free_energy_meV_per_atom": {"50 K": 22, "100 K": 17, "200 K": -8, "298 K": -44, "600 K": -200, "1000 K": -465}, "vibrational_entropy_J_per_K_mol_atoms": {"50 K": 5.5, "100 K": 15.8, "200 K": 30.7, "298 K": 40.1, "600 K": 57.3, "1000 K": 69.9}, "isochoric_heat_capacity_J_per_K_mol_atoms": {"50 K": 10.4, "100 K": 18.9, "200 K": 23.2, "298 K": 24.1, "600 K": 24.7, "1000 K": 24.9}, "isochoric_specific_heat_at_298_K_J_per_g_K": 0.268, "mean_on_site_force_constant_N_per_m": {"La": 126, "Cu": 48, "Se": 99}, "rms_displacement_along_one_axis_at_298_K_Å": {"La": 0.095, "Cu": 0.128, "Se": 0.099}, "rms_displacement_along_one_axis_at_0_K_Å": {"La": 0.037, "Cu": 0.054, "Se": 0.043}, "rms_displacement_by_axis_at_298_K_Å": {"La": {"a": 0.109, "b": 0.082, "c": 0.092}, "Cu": {"a": 0.109, "b": 0.127, "c": 0.144}, "Se": {"a": 0.095, "b": 0.098, "c": 0.103}}}, "structure": {"cell": {"a": 6.525, "b": 4.221, "c": 7.366, "beta": 90.73}, "sites": [["La", "1a", 0, 0, 0], ["La", "1f", 0, 0.5, 0.5], ["Cu", "2m", 0.3601, 0, 0.3358], ["Se", "2m", 0.2651, 0, 0.6644], ["Se", "2n", 0.2658, 0.5, 0.1744]], "relaxed_in": "r²SCAN+rVV10", "starting_structure": "a calculated one from the Alexandria database"}, "ground_state": {"method": "r²SCAN+rVV10", "program": "dft", "energy_above_hull_meV_per_atom": 102, "magnetic_order": "none"}, "notes_on_the_results": {"notes": ["The zone's boundary is listed only where a wave doubles the cell. The softest mode there has 42% of its kinetic energy on Se, 35% on La and 23% on Cu, and moves the atoms mostly along c. Cu moves furthest.", "The spectrum has no gap wider than 6 cm⁻¹.", "The remaining notes are on the crystal's structure and ground state.", "The crystal lies 102 meV per atom above another structure of this formula, a measured one (COD 1532579) in space group P2_1/c."]}, "run_times": {"this_property": ["r²SCAN+rVV10 single point, 21 runs (8 atoms, 128 k-points): 20 to 60 s each on 4 vCPUs, summing to 15 min.", "r²SCAN+rVV10 single point, 57 runs (16 atoms): from 20 s (64 k-points) to 66 s (4×4×4 k-mesh) on 16 vCPUs (Intel Xeon), summing to 33 min.", "r²SCAN DFPT permittivity and Born charges with their ground state (8 atoms, 120 k-points, further k-points of its own for the field's response): 40 s on 16 vCPUs (Intel Xeon).", "phonopy, phonon spectrum and thermal properties from given force constants (8 atoms): 3 s on 4 vCPUs (Intel Xeon).", "phonopy, phonon density of states from given force constants (8 atoms): 2 s on 4 vCPUs (Intel Xeon).", "phonopy, phonon dispersion from given force constants (8 atoms): 1 s on 4 vCPUs (Intel Xeon).", "Together these used 10 vCPU-hours."]}}